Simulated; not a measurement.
{"formula": "CoTiTeO6", "space_group": "P-31c", "property": "effective masses", "method": {"name": "r²SCAN+U without spin–orbit coupling or phonons, as the bare bands' conductivity masses, averaged over each edge's carriers at 300 K", "program": "The DFT code and BoltzTraP2 26.3.1"}, "notes": ["A carrier's mass is the harmonic mean over directions.", "The distance to the next band is the least at one k-point, among the states within 0.1 eV of the edge.", "The moments are held in their order, which a real crystal may have lost at 300 K. Another order, even of nearly the same energy, can halve or double a heavy mass.", "These masses can depend strongly on the U, and with the same U two codes differed by a quarter in one of our tests. Real carriers in such a crystal may hop as small polarons, which are left out.", "The remaining notes are on the crystal's structure and ground state.", "In our tests on oxides, the gap in r²SCAN with a U missed measured ones by 0.5 eV on average, and was about as often too wide as too narrow.", "r²SCAN+U can choose the wrong magnetic order, or give one to a crystal that really has none."], "caution": "Some of these results are doubtful; see the notes after them.", "values": {"electron_mass_mₑ": 1.2, "electron_masses_by_direction_mₑ": {"in the ab plane": 0.9, "along c": 5.1}, "electron_density_of_states_mass_mₑ": 1.5, "effective_density_of_conduction_states_at_300_K_per_cm3": 4.4e+19, "conduction_bottom_at": "Γ", "distance_to_the_next_conduction_band_of_its_spin_eV": 0.02, "hole_mass_mₑ": 7.0, "hole_masses_by_direction_mₑ": {"in the ab plane": 5.0, "along c": 37}, "hole_density_of_states_mass_mₑ": 11, "effective_density_of_valence_states_at_300_K_per_cm3": 9.7e+20, "valence_top_at": "M", "distance_to_the_next_valence_band_of_its_spin_eV": 0.01}, "structure": {"cell": {"a": 5.093, "c": 8.925}, "sites": [["Co", "2b", 0, 0, 0], ["Ti", "2c", "1/3", "2/3", 0.25], ["Te", "2d", "2/3", "1/3", 0.25], ["O", "12i", 0.006, 0.358, 0.6333]], "relaxed_in": "r²SCAN+U (U = 2.3 eV on Co and 1.4 eV on Ti)", "starting_structure": "a calculated one from the Alexandria database"}, "ground_state": {"method": "r²SCAN+U", "program": "dft", "energy_above_hull_meV_per_atom": 51, "magnetic_order": "antiferromagnetic"}, "notes_on_the_results": {"on_the_method": {"known_error": "We have no test on magnets or on bands as narrow as its holes', whose masses depend strongly on the functional and the U, and whose real carriers often hop as small polarons."}}, "run_times": {"this_property": ["r²SCAN+U single point with band energies, 5 runs (18 atoms, 320 k-points, spin-polarised): from 19 s (bands at 57 k-points) to 53 s (bands at 320 k-points) on 16 vCPUs (AMD EPYC), summing to 2.7 min.", "BoltzTraP2, band interpolation and Boltzmann transport (18 atoms, 14 bands, 368 irreducible k-points): 13 s on 4 vCPUs (AMD EPYC).", "Together these used 44 vCPU-minutes."]}}